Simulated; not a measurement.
{"formula": "LaIr2Si2N", "space_group": "I4/mmm", "property": "relaxed structure and formation energy", "method": {"name": "r²SCAN", "program": "our DFT code", "known_error": "On alloys and other crystals with few anions or none in our tests, it missed measured formation enthalpies by 0.05 eV per atom and volumes by 1.5% on average. Its competing phases and elements may have used any of our builds. Put on one zero, their energies agreed within 0.13 meV per atom in nine of ten, but about one magnetic run in fifty ended in another state."}, "notes": ["A learned potential took the relaxation's first steps, and DFT finished it. No distortion of lower symmetry was looked for, except any that an order of spins or orbitals brings, so the crystal may be unstable against one.", "The values with spin–orbit coupling rest on a further run, with no atom moved. All the others leave it out. In our tests on six compounds, our DFT code and VASP differed by 0.01 eV per atom on average in the coupling's effect on the formation energy.", "The hull is built from a list of measured and predicted phases of these elements, in the same method. Most of those were relaxed by a learned potential and then loosely by DFT, which in a few left the potential's cell as it was.", "In our tests the cohesive energies of 22 transition metals missed by 0.4 eV per atom on average, and a compound carries its elements' errors in proportion.", "The states at the Fermi level are averaged over about 0.1 eV.", "The formation energy is relative to double hcp La, fcc Ir, diamond Si and N₂ molecules.", "Our list of phases has no other structure of this formula, so none was compared."], "structure": {"cell": {"a": 4.056, "c": 11.672}, "sites": [["La", "2a", 0, 0, 0], ["Ir", "4d", 0, 0.5, 0.25], ["Si", "4e", 0, 0, 0.3529], ["N", "2b", 0, 0, 0.5]], "relaxed_in": "r²SCAN", "before_relaxation": {"source": "a calculated one, made by putting other elements into a structure from the Materials Project or the Crystallography Open Database and relaxing it with the learned potential PET-OMat", "space_group": "I4/mmm", "cell": {"a": 4.066, "c": 11.784}, "sites": [["La", "2a", 0, 0, 0], ["Ir", "4d", 0, 0.5, 0.25], ["Si", "4e", 0, 0, 0.3536], ["N", "2b", 0, 0, 0.5]]}}, "values": {"formation_energy_eV_per_atom": -1.257, "energy_above_hull_meV_per_atom": 0, "cohesive_energy_eV_per_atom": 6.64, "band_gap_eV": 0.0, "states_at_fermi_level_per_eV_per_atom": 0.32, "unenhanced_sommerfeld_coefficient_mJ_per_K2_per_mol_of_atoms": 0.75, "density_g_per_cm3": 10.26, "volume_Å3_per_atom": 16.0, "magnetic_order": "none", "formation_energy_with_spin_orbit_eV_per_atom": -1.242, "band_gap_with_spin_orbit_eV": 0.0, "states_at_fermi_level_with_spin_orbit_per_eV_per_atom": 0.32, "dimensions_of_bonding": 3, "is_polar": false, "nearest_neighbours_Å": {"Si–N": 1.72, "Ir–Si": 2.36, "La–N": 2.87}, "neighbours": {"La": "4 N at 2.87 Å, 8 Si at 3.34 Å and 8 Ir at 3.55 Å", "Ir": "4 Si at 2.36 Å, 4 Ir at 2.87 Å and 4 La at 3.55 Å", "Si": "1 N at 1.72 Å and 4 Ir at 2.36 Å", "N": "2 Si at 1.72 Å (180° apart) and 4 La at 2.87 Å [NSi₂La₄ octahedron]"}, "shortest_distances_of_other_pairs_Å": {"Si–Si": 3.43}, "lowest_mixture_of_other_formulas": [{"formula": "La5Ir19Si12", "space_group": "P-62m", "share_of_atoms": 0.375, "formation_energy_eV_per_atom": -0.983, "structure_is_by_analogy": true}, {"formula": "LaIr2Si2", "space_group": "I4/mmm", "share_of_atoms": 0.226, "formation_energy_eV_per_atom": -1.125, "structure_is_from": "the Materials Project"}, {"formula": "LaSi3N5", "space_group": "P2_12_12_1", "share_of_atoms": 0.219, "formation_energy_eV_per_atom": -1.477, "structure_is_from": "the Materials Project"}, {"formula": "LaIrSiN", "space_group": "P4/nmm", "share_of_atoms": 0.181, "formation_energy_eV_per_atom": -1.412, "structure_is_from": "Alexandria"}], "energy_above_that_mixture_meV_per_atom": -56}, "notes_on_the_results": {"notes": ["Through its 4 N, La shares edges with 4 La, and corners with 4 La (La–N–La 180°). That count leaves out Ir and Si.", "The relaxed crystal is itself among the listed phases, one from our own calculations.", "No lower state came from starting with parallel spins."]}, "run_times": {"relaxation_and_ground_state": ["Our DFT code, r²SCAN single point, 5 runs (6 atoms): from 6 s (400 k-points, light settings) to 9 s (400 k-points, spin-polarised, light settings) on 4 vCPUs (AMD EPYC), summing to 42 s.", "Our DFT code, r²SCAN relaxation (6 atoms, 400 k-points, 6 steps): 14 s on 4 vCPUs (AMD EPYC).", "Our DFT code, r²SCAN relaxation (6 atoms, 864 k-points, 5 steps): 10 s on 16 vCPUs (AMD EPYC).", "Our DFT code, r²SCAN single point with band energies (6 atoms, 512 k-points, bands at 187 k-points): 15 s on 4 vCPUs (AMD EPYC).", "Our DFT code, r²SCAN single point with density of states (6 atoms, 243 k-points, 1,944-point k-mesh for the density of states): 13 s on 4 vCPUs (AMD EPYC).", "Our DFT code, r²SCAN+SOC single point with density of states (6 atoms, 243 k-points, 1,944-point k-mesh for the density of states): 11 s on 16 vCPUs (AMD EPYC).", "Together these used 11 vCPU-minutes."]}}